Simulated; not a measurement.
{"material": "amorphous SiO₂/largely crystalline HfO₂ with an oxide layer of 75% Al and 25% Ce", "family": "dipole layers between amorphous silica and largely crystalline hafnia", "design": {"dopant": "Al", "codopant": "Ce", "share": 25}, "added_cations_1e14_per_cm2": {"Al": 5.44, "Ce": 1.81}, "method": "Learned potentials made this structure. NEP89 quenched the two films, and PET-MAD relaxed them, and then, with every mass set to 25 u, melted the middle of the stack at 5000 K, held it at 3200 K for 4.5 ps, cooled it to 1400 K in 9 ps and then to 100 K, and relaxed it. r²SCAN at 500 eV (PAW, Γ point, dipole correction) then relaxed it for up to 12 steps, towards 0.12 eV/Å. Atoms tagged 0 stayed where the potentials put them, and those tagged 2 moved as one body. The undoped stacks' and crystalline oxides' values were calculated beforehand in the DFT code, with the same PAW files. A threshold shift is the vacuum step of a blank, which is the same stack with a layer of HfO₂, less this stack's.", "check_against_measurements": "This method missed its check: for six elements, differences between mean shifts were 0.32 V off, where 0.25 was allowed and predicting no change gives 0.44. That supports a large change's direction, and not its size. The other quantities are unchecked. Measured with Al alone, in other stacks: +40 mV for each 10¹⁴/cm² (Suarez-Segovia et al., IEEE Electron Device Letters), and +0.12 V for 0.56 nm of its oxide (Zheng et al., IEEE Transactions on Electron Devices, 2022). No measured shift was compared for Ce.", "limits": "There is no silicon channel, gate metal or fixed charge, and the layer was put at the interface by hand. The potentials have no explicit long-range electrostatics. PET-MAD's energies favour large dipoles more than r²SCAN's do, so it probably exaggerates differences between layers. The slab's free faces can set its gap. The melt's height is fixed by an assumed volume for each oxide, which the added thickness mostly repeats.", "note": "This is one small glass. Its step scatters from glass to glass by 0.6 to 1.2 V, depending on the layer, so only the mean of many is a prediction. A state's shares are as the DFT code divides it among the atoms, and another division would give other shares.", "zero_of_the_shifts": "The blank only adds HfO₂ to HfO₂, which should shift nothing, yet its vacuum step lies 0.26 ± 0.05 V from that of the stack with no layer, for an unknown cause. So the zero of these shifts is unsure by about that much, and those from the blank were mostly more negative than the measured ones. This layer's mean shift is negative from the blank and positive from the stack with no layer, so the calculation doesn't show which way it moves a threshold.", "threshold_shift_of_all_cells_V": {"mean": -0.021, "standard_error": 0.073, "cells": 122, "mean_from_the_stack_with_no_layer": 0.248}, "r2SCAN": {"vacuum_step_hafnia_less_silica_eV": -0.021, "slab_gap_eV": 0.629, "highest_filled_state_shares": {"Si": 0.0, "O": 0.94, "Hf": 0.06, "Al": 0.0, "Ce": 0.0}, "lowest_empty_state_shares": {"Si": 0.0, "O": 0.03, "Hf": 0.0, "Al": 0.0, "Ce": 0.96}, "threshold_shift_V": -0.83, "largest_force_left_eV_per_angstrom": 0.037, "dopants": {"Al": {"effective_coordination_number": 4.33, "oxygen_bond_angstrom": 1.798, "share_of_its_oxygens_on_Si": 0.14, "share_of_its_oxygens_on_Hf": 0.86}, "Ce": {"effective_coordination_number": 4.35, "oxygen_bond_angstrom": 2.201, "share_of_its_oxygens_on_Si": 0.5, "share_of_its_oxygens_on_Hf": 0.5}}, "Si_O_Si_bridges": 44, "oxygens_on_one_Si": 8, "O_O_bonds": 0}, "structure_from_the_learned_potentials": {"cell_angstrom": [10.5, 10.5, 29.0], "elements": "Si O Si O O O O O O Si O O O O Si Si O Si O Si O O O O Si O Si Si O O Si O O Si Si Si O O O Si O Si O O O Si Si Si Si O O O O O O O O O O O Si Si O O Si O O Si O O O O O O O Hf Hf O O Hf O O O Hf O O Hf O Hf O O Hf O Hf O O Hf Hf O O Hf O O Hf O O O O Hf Hf Hf O O O O O Hf O Hf O O O O O O O O Hf Hf O O O Hf Hf Hf O O O O O O Hf Hf O O Al O Al O Al Ce Al O O Al O O O Al O O O O Ce O", "tags": "000101000011010100011110011110011111011001010010000110010001110111100011112121111121212121212111112212112121222211122122222112111221221212221222111111111111111111111", "positions_angstrom": [[9.522, 5.212, 6.54], [1.116, 10.161, 7.751], [8.882, 2.516, 6.533], [1.954, 9.748, 11.717], [2.77, 6.05, 5.708], [8.095, 3.374, 12.592], [8.828, 3.955, 5.756], [6.67, 3.954, 9.106], [2.35, 8.626, 5.826], [1.227, 9.735, 6.161], [9.96, 0.161, 17.726], [9.432, 5.587, 12.531], [7.623, 1.512, 6.266], [4.685, 8.287, 10.243], [9.323, 7.994, 6.48], [3.352, 4.415, 9.292], [2.025, 3.406, 5.445], [4.542, 7.228, 8.991], [2.175, 1.933, 7.496], [2.935, 0.387, 11.154], [6.816, 10.041, 10.528], [0.775, 1.836, 9.659], [2.442, 1.856, 11.646], [5.944, 7.46, 8.172], [6.15, 8.318, 6.792], [4.462, 0.07, 11.562], [9.814, 9.127, 14.029], [10.0, 8.252, 9.533], [2.885, 0.325, 9.528], [8.635, 5.38, 7.908], [1.447, 2.0, 6.039], [6.722, 1.459, 13.558], [6.217, 2.336, 11.096], [7.665, 0.556, 14.495], [9.31, 4.136, 11.848], [1.354, 2.794, 10.866], [1.71, 0.561, 5.318], [4.268, 3.121, 9.554], [5.931, 8.564, 12.528], [3.375, 7.465, 6.276], [9.518, 6.581, 5.698], [6.573, 2.784, 12.635], [7.717, 8.217, 6.372], [4.168, 5.792, 9.69], [3.365, 7.484, 7.901], [2.111, 4.739, 6.422], [1.349, 8.254, 11.809], [8.258, 4.146, 8.883], [6.875, 0.624, 7.432], [3.033, 4.495, 7.717], [9.944, 7.774, 7.986], [8.678, 1.447, 15.467], [0.184, 3.26, 11.876], [5.924, 9.937, 6.885], [8.842, 2.826, 8.131], [9.807, 9.87, 9.916], [4.935, 7.755, 5.821], [0.576, 4.932, 6.92], [10.242, 9.147, 5.792], [0.753, 7.701, 10.358], [8.171, 9.716, 9.736], [5.803, 2.674, 9.572], [5.98, 1.523, 8.425], [8.393, 8.034, 10.039], [5.484, 9.373, 11.213], [8.985, 4.365, 10.28], [8.568, 10.067, 13.511], [1.67, 0.915, 8.648], [10.326, 1.927, 6.162], [8.086, 10.448, 8.278], [2.056, 4.142, 10.237], [2.478, 7.243, 12.308], [10.343, 7.559, 17.734], [9.113, 7.809, 14.711], [1.481, 4.641, 23.678], [3.015, 7.102, 16.028], [8.486, 6.086, 22.147], [8.343, 8.865, 19.309], [1.692, 0.792, 16.529], [10.071, 7.823, 19.645], [8.283, 5.122, 15.781], [1.684, 0.906, 19.86], [6.729, 2.25, 21.672], [1.727, 10.228, 18.227], [1.475, 2.197, 23.615], [5.522, 4.345, 16.211], [3.23, 3.493, 23.254], [1.368, 6.311, 19.959], [6.731, 3.5, 23.258], [6.39, 6.036, 11.884], [4.984, 9.891, 23.674], [3.164, 2.24, 19.551], [10.228, 7.493, 21.656], [3.147, 7.563, 19.419], [8.392, 1.056, 20.053], [1.433, 8.793, 19.709], [9.851, 6.563, 16.183], [5.937, 8.336, 15.656], [6.734, 10.22, 21.861], [8.487, 9.898, 23.672], [6.782, 2.169, 19.537], [3.234, 4.964, 21.862], [10.17, 4.79, 17.496], [6.831, 7.258, 19.2], [10.231, 10.219, 21.85], [5.04, 1.02, 20.117], [3.229, 2.243, 21.666], [8.542, 6.424, 19.986], [4.984, 0.834, 22.152], [10.234, 8.747, 23.24], [1.482, 0.831, 22.139], [10.223, 2.247, 21.66], [6.684, 5.477, 18.18], [2.753, 8.504, 17.554], [7.29, 7.562, 17.059], [8.482, 2.205, 23.624], [4.984, 6.082, 22.151], [6.702, 0.447, 18.249], [3.236, 8.745, 23.244], [6.744, 7.498, 21.665], [3.238, 7.491, 21.662], [3.236, 10.216, 21.854], [4.978, 4.643, 23.682], [1.175, 6.475, 15.562], [2.925, 5.955, 17.986], [1.484, 7.45, 23.61], [5.066, 8.664, 19.166], [1.337, 4.772, 18.619], [8.966, 3.407, 16.568], [8.494, 7.454, 23.622], [6.733, 4.97, 21.868], [6.476, 6.772, 14.581], [8.482, 0.838, 22.146], [1.483, 6.077, 22.143], [4.768, 4.921, 18.091], [4.977, 2.2, 23.628], [3.617, 0.56, 18.177], [4.989, 7.451, 23.62], [8.483, 4.648, 23.679], [10.233, 4.964, 21.858], [4.861, 6.24, 19.84], [6.739, 8.748, 23.25], [10.23, 3.494, 23.25], [1.485, 9.891, 23.665], [1.715, 3.573, 20.02], [6.688, 5.817, 16.323], [2.694, 3.369, 17.701], [2.121, 2.475, 16.222], [0.215, 9.964, 14.998], [10.417, 0.812, 16.081], [7.907, 7.078, 12.599], [4.49, 3.962, 14.782], [5.484, 3.752, 13.328], [0.288, 2.653, 16.068], [8.443, 10.491, 18.651], [10.492, 8.451, 12.705], [5.018, 3.34, 19.242], [3.234, 2.851, 15.02], [5.109, 10.358, 18.788], [4.078, 8.273, 14.795], [4.942, 6.81, 16.795], [3.738, 5.606, 14.573], [6.734, 10.11, 15.397], [4.489, 6.682, 12.907], [7.919, 2.937, 18.099]]}, "structure_after_r2SCAN": {"cell_angstrom": [10.5, 10.5, 29.0], "elements": "Si O Si O O O O O O Si O O O O Si Si O Si O Si O O O O Si O Si Si O O Si O O Si Si Si O O O Si O Si O O O Si Si Si Si O O O O O O O O O O O Si Si O O Si O O Si O O O O O O O Hf Hf O O Hf O O O Hf O O Hf O Hf O O Hf O Hf O O Hf Hf O O Hf O O Hf O O O O Hf Hf Hf O O O O O Hf O Hf O O O O O O O O Hf Hf O O O Hf Hf Hf O O O O O O Hf Hf O O Al O Al O Al Ce Al O O Al O O O Al O O O O Ce O", "tags": "000101000011010100011110011110011111011001010010000110010001110111100011112121111121212121212111112212112121222211122122222112111221221212221222111111111111111111111", "positions_angstrom": [[9.522, 5.212, 6.54], [1.116, 10.161, 7.751], [8.882, 2.516, 6.533], [1.952, 9.667, 11.679], [2.77, 6.05, 5.708], [8.172, 3.151, 12.542], [8.828, 3.955, 5.756], [6.67, 3.954, 9.106], [2.35, 8.626, 5.826], [1.227, 9.735, 6.161], [10.062, -0.298, 17.536], [9.408, 5.444, 12.583], [7.623, 1.512, 6.266], [4.649, 8.294, 10.211], [9.323, 7.994, 6.48], [3.363, 4.402, 9.289], [2.025, 3.406, 5.445], [4.542, 7.228, 8.991], [2.175, 1.933, 7.496], [2.942, 0.323, 11.156], [6.818, 9.963, 10.533], [0.77, 1.82, 9.655], [2.452, 1.795, 11.64], [5.944, 7.46, 8.172], [6.15, 8.318, 6.792], [4.464, 0.001, 11.592], [9.866, 8.842, 13.897], [10.021, 8.243, 9.523], [2.888, 0.316, 9.525], [8.635, 5.38, 7.908], [1.447, 2.0, 6.039], [6.803, 1.183, 13.425], [6.314, 2.174, 11.002], [7.691, 0.227, 14.371], [9.326, 4.024, 11.84], [1.384, 2.751, 10.863], [1.71, 0.561, 5.318], [4.292, 3.126, 9.582], [5.917, 8.401, 12.472], [3.375, 7.465, 6.276], [9.518, 6.581, 5.698], [6.664, 2.543, 12.552], [7.717, 8.217, 6.372], [4.171, 5.787, 9.684], [3.365, 7.484, 7.901], [2.111, 4.739, 6.422], [1.413, 8.142, 11.702], [8.258, 4.146, 8.883], [6.875, 0.624, 7.432], [3.033, 4.495, 7.717], [9.944, 7.774, 7.986], [8.729, 1.069, 15.336], [0.221, 3.201, 11.874], [5.924, 9.937, 6.885], [8.842, 2.826, 8.131], [9.802, 9.848, 9.931], [4.935, 7.755, 5.821], [0.576, 4.932, 6.92], [10.242, 9.147, 5.792], [0.825, 7.66, 10.228], [8.169, 9.677, 9.725], [5.822, 2.661, 9.559], [5.98, 1.523, 8.425], [8.413, 7.995, 10.007], [5.48, 9.304, 11.22], [8.994, 4.336, 10.283], [8.571, 9.718, 13.372], [1.67, 0.915, 8.648], [10.326, 1.927, 6.162], [8.086, 10.448, 8.278], [2.073, 4.105, 10.232], [2.554, 7.135, 12.169], [10.466, 7.187, 17.528], [9.204, 7.529, 14.602], [1.627, 4.14, 23.471], [3.077, 6.666, 15.892], [8.632, 5.585, 21.941], [8.465, 8.398, 19.141], [1.789, 0.396, 16.38], [10.203, 7.368, 19.464], [8.348, 4.761, 15.588], [1.808, 0.453, 19.661], [6.875, 1.749, 21.465], [1.833, 9.779, 18.043], [1.62, 1.697, 23.408], [5.608, 3.969, 16.01], [3.375, 2.992, 23.047], [1.496, 5.845, 19.739], [6.877, 2.999, 23.051], [6.429, 5.905, 11.739], [5.13, 9.391, 23.467], [3.297, 1.779, 19.358], [10.374, 6.992, 21.45], [3.253, 7.099, 19.246], [8.52, 0.578, 19.841], [1.564, 8.341, 19.541], [9.942, 6.179, 16.004], [5.987, 7.989, 15.602], [6.88, 9.719, 21.654], [8.632, 9.397, 23.465], [6.916, 1.695, 19.344], [3.38, 4.463, 21.655], [10.268, 4.409, 17.293], [6.968, 6.802, 19.065], [10.376, 9.718, 21.644], [5.183, 0.548, 19.913], [3.374, 1.742, 21.459], [8.693, 5.949, 19.775], [5.13, 0.334, 21.945], [10.38, 8.246, 23.033], [1.627, 0.331, 21.932], [10.368, 1.746, 21.454], [6.802, 5.064, 17.983], [2.857, 8.057, 17.385], [7.386, 7.183, 16.879], [8.628, 1.704, 23.417], [5.13, 5.582, 21.944], [6.824, -0.033, 18.043], [3.381, 8.244, 23.037], [6.89, 6.997, 21.459], [3.383, 6.991, 21.455], [3.382, 9.715, 21.647], [5.124, 4.143, 23.475], [1.246, 6.09, 15.338], [3.032, 5.491, 17.782], [1.629, 6.949, 23.403], [5.191, 8.199, 18.954], [1.452, 4.296, 18.423], [9.04, 3.047, 16.388], [8.639, 6.953, 23.416], [6.879, 4.47, 21.662], [6.546, 6.519, 14.4], [8.628, 0.338, 21.939], [1.629, 5.577, 21.937], [4.892, 4.476, 17.928], [5.122, 1.7, 23.421], [3.736, 0.086, 17.993], [5.135, 6.95, 23.414], [8.629, 4.148, 23.472], [10.378, 4.464, 21.651], [4.977, 5.77, 19.649], [6.885, 8.247, 23.043], [10.375, 2.993, 23.043], [1.63, 9.391, 23.458], [1.876, 3.133, 19.834], [6.765, 5.449, 16.154], [2.802, 2.914, 17.504], [2.212, 2.061, 16.027], [0.314, 9.714, 14.764], [10.504, 0.454, 15.948], [7.912, 6.948, 12.511], [4.54, 3.62, 14.615], [5.554, 3.502, 13.185], [0.373, 2.266, 15.9], [8.55, 10.011, 18.453], [10.521, 8.197, 12.554], [5.154, 2.87, 19.027], [3.307, 2.477, 14.814], [5.23, 9.894, 18.596], [4.128, 7.882, 14.668], [5.035, 6.382, 16.612], [3.785, 5.25, 14.386], [6.724, 9.771, 15.219], [4.526, 6.468, 12.81], [8.038, 2.512, 17.914]]}, "run_times": ["melt and quench of 2 cells with the learned potential PET-MAD, 64 runs (165 atoms): 2,062 to 5,563 s each on 4 vCPUs (AMD EPYC, Intel Xeon).", "r²SCAN relaxation, 128 runs (165 atoms): 349 to 7,947 s each on 16 vCPUs (AMD EPYC, Intel Xeon).", "HSE06 single point, 4 runs (165 atoms): 695 to 924 s each on 16 vCPUs (AMD EPYC)."]}